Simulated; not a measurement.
{"formula": "PtCr2O8", "space_group": "C2/m", "property": "electric field gradients and quadrupole couplings", "method": {"name": "r²SCAN+rVV10", "program": "dft", "known_error": "In our tests on 74 crystals, 83 quadrupole couplings of various elements lay typically 10% from the measured ones, and within 25% four times in five, though small ones can be far off."}, "notes": ["The gradients are for atoms at rest. Vzz is the tensor's principal value of largest size. A coupling is the size of eQVzz/h, for the isotope's tabulated quadrupole moment Q (Stone, IAEA, INDC(NDS)-0833, 2021). A site's number counts its element's sites in the structure's order.", "Spin–orbit coupling is left out, which can move the gradients at and beside Pt. In our tests it moved some heavy elements' by next to nothing, and Bi's in Bi₂Se₃ by over half."], "caution": "Some of these results are doubtful; see the notes after them.", "values": {"sites": {"Pt": {"Vzz_1e21_V_per_m2": null}, "Cr": {"Vzz_1e21_V_per_m2": 2.61, "asymmetry": 0.39, "isotope": "53Cr", "quadrupole_coupling_size_MHz": 9.48, "highest_NQR_line_MHz": 4.86}, "O1": {"Vzz_1e21_V_per_m2": 7.6, "asymmetry": 0.47, "Vzz_axis": "at 29° to its shortest bond (to Cr)", "isotope": "17O", "quadrupole_coupling_size_MHz": 4.71, "highest_NQR_line_MHz": 1.36}, "O2": {"Vzz_1e21_V_per_m2": -2.22, "asymmetry": 0.94, "Vzz_axis": "along b", "isotope": "17O", "quadrupole_coupling_size_MHz": 1.37, "highest_NQR_line_MHz": 0.367}, "O3": {"Vzz_1e21_V_per_m2": 10.8, "asymmetry": 0.49, "Vzz_axis": "at 38° to its shortest bond (to Cr)", "isotope": "17O", "quadrupole_coupling_size_MHz": 6.67, "highest_NQR_line_MHz": 1.92}}}, "structure": {"cell": {"a": 8.384, "b": 5.516, "c": 5.968, "beta": 88.48}, "sites": [["Pt", "2a", 0, 0, 0], ["Cr", "4i", 0.3583, 0, 0.2491], ["O", "4i", 0.2307, 0, 0.04], ["O", "4i", 0.2732, 0, 0.4844], ["O", "8j", 0.0238, 0.251, 0.7658]], "relaxed_in": "r²SCAN+rVV10", "starting_structure": "a calculated one, made by putting other elements into a structure from the Materials Project or the Crystallography Open Database and relaxing it with the learned potential PET-OMat"}, "ground_state": {"method": "r²SCAN+rVV10", "program": "dft", "energy_above_hull_meV_per_atom": 27, "magnetic_order": "none"}, "notes_on_the_results": {"notes": ["In 10²¹ V/m², Vzz comes out as −7.83 (asymmetry 0.30) at Pt. That isn't given as a value, since it's what is left of large parts that cancel, on which our codes have disagreed.", "By Löwdin's projections, O1's p orbital along the axis of Vzz holds 1.47 electrons, and the two across it 1.63 each on average; O2's p orbital along the axis of Vzz holds 1.52 electrons, and the two across it 1.46 each on average; O3's p orbital along the axis of Vzz holds 1.43 electrons, and the two across it 1.66 each on average. These counts move charge from anions to cations, so they compare only between sites with like neighbours, and to about 0.03 electron. In our tests such counts followed large changes of a gradient, but not always those of about 10%.", "Where the asymmetry is near 1, Vzz's sign and axis say little.", "The remaining notes are on the crystal's structure and ground state.", "In our tests on compounds of Rh, Ir, Pd, Pt or Au with oxygen or a halogen, so narrow a gap in r²SCAN+rVV10 was typically 45 to 65% narrower than HSE06's, which may itself be too wide."]}, "run_times": {"this_property": ["r²SCAN+rVV10 single point with electric field gradients (11 atoms, 300 k-points): 6 s on 16 vCPUs (AMD EPYC).", "r²SCAN+rVV10 single point (11 atoms, 300 k-points): 10 s on 16 vCPUs (AMD EPYC).", "Together these used 4.3 vCPU-minutes."]}}